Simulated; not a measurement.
{"material": "amorphous SiO₂/largely crystalline HfO₂ with an oxide layer of 75% Ca and 25% In", "family": "dipole layers between amorphous silica and largely crystalline hafnia", "design": {"dopant": "In", "codopant": "Ca", "share": 75}, "added_cations_1e14_per_cm2": {"Ca": 5.44, "In": 1.81}, "method": "Learned potentials made this structure. NEP89 quenched the two films, and PET-MAD relaxed them, and then, with every mass set to 25 u, melted the middle of the stack at 5000 K, held it at 3200 K for 4.5 ps, cooled it to 1400 K in 9 ps and then to 100 K, and relaxed it. r²SCAN at 500 eV (PAW, Γ point, dipole correction) then relaxed it for up to 12 steps, towards 0.12 eV/Å. Atoms tagged 0 stayed where the potentials put them, and those tagged 2 moved as one body. The undoped stacks' and crystalline oxides' values were calculated beforehand in the DFT code, with the same PAW files. A threshold shift is the vacuum step of a blank, which is the same stack with a layer of HfO₂, less this stack's.", "check_against_measurements": "This method missed its check: for six elements, differences between mean shifts were 0.32 V off, where 0.25 was allowed and predicting no change gives 0.44. That supports a large change's direction, and not its size. The other quantities are unchecked. No measured shift was compared for Ca. No measured shift was compared for In.", "limits": "There is no silicon channel, gate metal or fixed charge, and the layer was put at the interface by hand. The potentials have no explicit long-range electrostatics. PET-MAD's energies favour large dipoles more than r²SCAN's do, so it probably exaggerates differences between layers. The slab's free faces can set its gap. The melt's height is fixed by an assumed volume for each oxide, which the added thickness mostly repeats.", "note": "This is one small glass. Its step scatters from glass to glass by 0.6 to 1.2 V, depending on the layer, so only the mean of many is a prediction. A state's shares are as the DFT code divides it among the atoms, and another division would give other shares.", "zero_of_the_shifts": "The blank only adds HfO₂ to HfO₂, which should shift nothing, yet its vacuum step lies 0.26 ± 0.05 V from that of the stack with no layer, for an unknown cause. So the zero of these shifts is unsure by about that much, and those from the blank were mostly more negative than the measured ones.", "threshold_shift_of_all_cells_V": {"mean": -0.703, "standard_error": 0.071, "cells": 127, "mean_from_the_stack_with_no_layer": -0.442}, "r2SCAN": {"vacuum_step_hafnia_less_silica_eV": 0.366, "slab_gap_eV": 3.275, "highest_filled_state_shares": {"Si": 0.0, "O": 0.95, "Hf": 0.04, "Ca": 0.0, "In": 0.0}, "lowest_empty_state_shares": {"Si": 0.06, "O": 0.57, "Hf": 0.06, "Ca": 0.04, "In": 0.28}, "threshold_shift_V": -2.341, "largest_force_left_eV_per_angstrom": 0.094, "dopants": {"Ca": {"effective_coordination_number": 4.94, "oxygen_bond_angstrom": 2.341, "share_of_its_oxygens_on_Si": 0.62, "share_of_its_oxygens_on_Hf": 0.54}, "In": {"effective_coordination_number": 4.8, "oxygen_bond_angstrom": 2.12, "share_of_its_oxygens_on_Si": 0.56, "share_of_its_oxygens_on_Hf": 0.44}}, "Si_O_Si_bridges": 41, "oxygens_on_one_Si": 14, "O_O_bonds": 0}, "structure_from_the_learned_potentials": {"cell_angstrom": [10.5, 10.5, 29.0], "elements": "Si Si O O O Si O Si Si O O Si O O Si O O O O O O Si O O Si Si Si Si O O O Si O O O O Si O Si O O O O O Si O O O Si O O Si O Si O O Si O O O Si O Si O O O O O Si O Si O O O O Hf O Hf O Hf O O Hf O Hf Hf O O Hf O O O Hf O Hf O Hf O O O Hf O Hf O Hf Hf O Hf O O O O O O O O O O O O Hf O O O O Hf Hf O O Hf O O O Hf Hf Hf O Hf O O Hf O O O O Ca Ca O O Ca O Ca Ca O O In O O Ca O In", "tags": "01101100010001111011011010111101100111011111110010010011101000001100010021211111222212222112121221111122111221211121212122121212122221222111221111111111111111111", "positions_angstrom": [[5.265, 9.789, 6.402], [7.54, 5.746, 9.472], [1.732, 6.843, 14.07], [4.364, 3.748, 6.807], [8.586, 5.121, 10.53], [9.896, 3.763, 13.105], [2.082, 4.79, 7.457], [4.171, 7.804, 8.415], [0.012, 1.104, 7.129], [4.067, 10.031, 11.977], [4.382, 6.175, 8.135], [0.307, 8.926, 6.137], [2.952, 1.602, 7.612], [8.353, 0.926, 12.318], [10.04, 7.865, 11.216], [8.288, 3.477, 13.025], [6.48, 1.822, 13.871], [5.263, 8.869, 7.779], [0.061, 3.931, 11.601], [8.692, 7.576, 12.109], [6.665, 4.502, 8.928], [4.548, 8.521, 11.54], [1.79, 2.931, 9.346], [0.81, 10.486, 6.24], [0.422, 9.848, 16.242], [8.231, 9.89, 6.374], [3.123, 6.28, 13.485], [7.073, 7.176, 12.075], [2.986, 4.96, 12.512], [1.958, 0.665, 12.903], [0.596, 0.721, 8.627], [5.216, 2.706, 14.555], [0.095, 2.423, 13.64], [3.448, 6.298, 5.766], [4.139, 8.991, 5.476], [0.3, 6.463, 10.813], [3.102, 0.828, 11.781], [6.678, 2.616, 11.079], [2.056, 1.378, 8.945], [3.68, 7.555, 12.549], [9.446, 8.507, 9.868], [0.396, 0.827, 15.639], [6.717, 6.671, 10.516], [5.118, 3.843, 13.361], [10.173, 4.994, 10.457], [3.639, 2.334, 11.85], [1.498, 8.148, 5.346], [10.365, 4.466, 8.934], [7.41, 2.178, 12.501], [6.758, 9.815, 5.716], [2.825, 8.132, 7.557], [5.893, 3.406, 9.88], [8.307, 6.558, 8.227], [2.994, 7.885, 5.949], [4.141, 8.138, 10.009], [2.541, 0.589, 10.255], [4.12, 3.87, 12.096], [8.932, 0.849, 6.766], [0.399, 8.834, 12.159], [9.318, 9.075, 5.448], [3.603, 5.219, 7.027], [0.397, 2.699, 7.018], [4.455, 2.186, 7.413], [5.073, 0.924, 6.576], [4.762, 4.282, 10.67], [10.17, 5.029, 14.05], [5.297, 2.321, 8.812], [10.45, 8.149, 7.556], [1.056, 3.74, 8.127], [6.091, 8.497, 11.977], [9.045, 8.014, 8.385], [8.076, 9.159, 7.807], [2.056, 5.666, 23.594], [0.25, 9.621, 17.886], [9.051, 5.666, 23.591], [8.715, 8.073, 17.432], [3.661, 9.857, 18.031], [3.867, 5.952, 19.531], [1.834, 9.111, 15.986], [10.406, 5.011, 16.139], [9.044, 2.857, 23.65], [2.05, 0.416, 23.6], [0.302, 1.708, 23.228], [0.306, 0.454, 21.644], [8.968, 3.189, 18.417], [9.058, 9.545, 22.131], [9.056, 0.418, 23.602], [0.301, 3.181, 21.842], [3.803, 6.956, 23.226], [3.847, 1.879, 14.7], [5.596, 9.858, 19.999], [5.553, 8.106, 23.653], [7.22, 5.907, 19.442], [5.549, 0.416, 23.587], [2.178, 8.539, 18.182], [7.311, 0.449, 21.644], [2.054, 4.294, 22.123], [5.546, 7.002, 19.76], [2.019, 7.079, 19.678], [9.586, 9.086, 15.682], [5.561, 3.182, 18.134], [5.638, 1.785, 19.566], [9.048, 4.292, 22.124], [7.289, 5.702, 21.644], [0.354, 5.916, 19.539], [3.86, 0.68, 19.513], [9.088, 9.809, 20.038], [5.546, 4.296, 22.127], [2.056, 2.858, 23.651], [8.988, 1.784, 19.846], [2.053, 8.108, 23.652], [3.728, 2.108, 17.932], [2.058, 4.51, 19.948], [5.503, 4.483, 19.896], [7.308, 8.427, 21.841], [0.181, 4.457, 18.156], [5.548, 5.664, 23.605], [9.028, 6.496, 16.016], [3.791, 0.447, 21.639], [1.747, 3.882, 16.067], [5.554, 9.538, 22.123], [5.546, 2.856, 23.651], [1.944, 9.72, 19.933], [3.804, 8.423, 21.834], [7.428, 1.882, 17.761], [3.798, 1.707, 23.22], [2.015, 3.132, 18.389], [3.8, 3.17, 21.826], [7.545, 9.652, 17.835], [7.302, 6.956, 23.228], [0.306, 8.427, 21.831], [0.308, 5.704, 21.639], [7.296, 3.176, 21.832], [0.229, 0.554, 19.57], [0.306, 6.96, 23.222], [2.055, 9.544, 22.125], [3.807, 5.7, 21.642], [7.377, 0.476, 19.449], [3.801, 4.612, 17.94], [1.063, 6.601, 17.206], [7.299, 1.71, 23.222], [9.058, 8.106, 23.654], [3.722, 7.225, 17.764], [8.994, 4.604, 20.013], [0.281, 1.988, 18.078], [5.519, 8.576, 18.134], [8.516, 1.544, 15.546], [2.064, 1.746, 19.836], [7.03, 7.013, 17.552], [9.851, 7.351, 14.111], [5.737, 3.395, 15.926], [10.403, 0.653, 11.875], [6.849, 5.518, 15.534], [9.124, 3.532, 16.28], [9.19, 7.031, 19.102], [2.917, 5.807, 16.403], [6.904, 6.389, 13.428], [4.112, 6.053, 14.762], [2.255, 9.056, 13.732], [7.252, 4.455, 18.05], [1.815, 2.13, 14.794]]}, "structure_after_r2SCAN": {"cell_angstrom": [10.5, 10.5, 29.0], "elements": "Si Si O O O Si O Si Si O O Si O O Si O O O O O O Si O O Si Si Si Si O O O Si O O O O Si O Si O O O O O Si O O O Si O O Si O Si O O Si O O O Si O Si O O O O O Si O Si O O O O Hf O Hf O Hf O O Hf O Hf Hf O O Hf O O O Hf O Hf O Hf O O O Hf O Hf O Hf Hf O Hf O O O O O O O O O O O O Hf O O O O Hf Hf O O Hf O O O Hf Hf Hf O Hf O O Hf O O O O Ca Ca O O Ca O Ca Ca O O In O O Ca O In", "tags": "01101100010001111011011010111101100111011111110010010011101000001100010021211111222212222112121221111122111221211121212122121212122221222111221111111111111111111", "positions_angstrom": [[5.265, 9.789, 6.402], [7.528, 5.749, 9.453], [1.605, 6.691, 13.801], [4.364, 3.748, 6.807], [8.544, 5.104, 10.52], [9.796, 3.538, 12.981], [2.082, 4.79, 7.457], [4.171, 7.804, 8.415], [0.012, 1.104, 7.129], [4.058, 9.949, 11.953], [4.382, 6.175, 8.135], [0.307, 8.926, 6.137], [2.952, 1.602, 7.612], [8.25, 0.739, 12.16], [9.982, 7.778, 11.225], [8.188, 3.292, 12.916], [6.353, 1.597, 13.696], [5.263, 8.869, 7.779], [-0.031, 3.767, 11.493], [8.634, 7.475, 12.1], [6.665, 4.502, 8.928], [4.541, 8.444, 11.538], [1.794, 2.925, 9.343], [0.81, 10.486, 6.24], [0.126, 9.513, 16.009], [8.231, 9.89, 6.374], [3.014, 6.136, 13.311], [7.02, 7.076, 12.042], [2.88, 4.833, 12.324], [1.874, 0.515, 12.73], [0.596, 0.721, 8.627], [5.058, 2.429, 14.366], [-0.011, 2.179, 13.438], [3.448, 6.298, 5.766], [4.139, 8.991, 5.476], [0.258, 6.388, 10.833], [3.076, 0.714, 11.695], [6.64, 2.517, 10.988], [2.056, 1.378, 8.945], [3.656, 7.436, 12.467], [9.428, 8.468, 9.878], [0.226, 0.462, 15.343], [6.687, 6.695, 10.443], [4.992, 3.649, 13.262], [10.128, 4.933, 10.458], [3.568, 2.234, 11.666], [1.498, 8.148, 5.346], [10.365, 4.466, 8.934], [7.331, 1.995, 12.384], [6.758, 9.815, 5.716], [2.825, 8.132, 7.557], [5.894, 3.399, 9.86], [8.307, 6.558, 8.227], [2.994, 7.885, 5.949], [4.139, 8.119, 9.994], [2.578, 0.472, 10.148], [4.03, 3.755, 11.981], [8.932, 0.849, 6.766], [0.335, 8.75, 12.149], [9.318, 9.075, 5.448], [3.603, 5.219, 7.027], [0.397, 2.699, 7.018], [4.455, 2.186, 7.413], [5.073, 0.924, 6.576], [4.752, 4.255, 10.626], [10.095, 4.797, 13.917], [5.297, 2.321, 8.812], [10.45, 8.149, 7.556], [1.056, 3.74, 8.127], [6.068, 8.42, 12.02], [9.045, 8.014, 8.385], [8.076, 9.159, 7.807], [1.728, 5.229, 23.318], [-0.05, 9.247, 17.638], [8.724, 5.229, 23.315], [8.418, 7.762, 17.256], [3.33, 9.462, 17.729], [3.574, 5.559, 19.292], [1.484, 8.686, 15.749], [10.133, 4.656, 15.985], [8.717, 2.42, 23.374], [1.723, -0.022, 23.324], [-0.025, 1.27, 22.952], [-0.021, 0.017, 21.369], [8.651, 2.798, 18.184], [8.731, 9.108, 21.855], [8.729, -0.02, 23.326], [-0.026, 2.743, 21.566], [3.476, 6.519, 22.95], [3.708, 1.564, 14.423], [5.265, 9.446, 19.707], [5.226, 7.669, 23.378], [6.932, 5.522, 19.198], [5.222, -0.022, 23.311], [1.869, 8.126, 17.929], [6.984, 0.012, 21.368], [1.727, 3.856, 21.847], [5.25, 6.601, 19.499], [1.715, 6.678, 19.436], [9.225, 8.853, 15.487], [5.243, 2.806, 17.913], [5.312, 1.378, 19.307], [8.721, 3.854, 21.849], [6.962, 5.265, 21.368], [0.063, 5.52, 19.322], [3.535, 0.259, 19.237], [8.757, 9.374, 19.726], [5.219, 3.859, 21.851], [1.728, 2.421, 23.375], [8.668, 1.378, 19.597], [1.726, 7.671, 23.376], [3.41, 1.708, 17.674], [1.754, 4.104, 19.685], [5.192, 4.078, 19.643], [6.98, 7.989, 21.566], [-0.119, 4.056, 17.947], [5.221, 5.227, 23.329], [8.816, 6.188, 15.858], [3.464, 0.01, 21.363], [1.501, 3.521, 15.875], [5.227, 9.1, 21.847], [5.219, 2.419, 23.375], [1.632, 9.309, 19.656], [3.477, 7.985, 21.558], [7.122, 1.506, 17.519], [3.471, 1.27, 22.944], [1.696, 2.728, 18.148], [3.473, 2.733, 21.55], [7.197, 9.316, 17.54], [6.975, 6.518, 22.952], [-0.021, 7.989, 21.556], [-0.02, 5.266, 21.363], [6.969, 2.739, 21.556], [-0.099, 0.153, 19.312], [-0.021, 6.523, 22.946], [1.728, 9.107, 21.849], [3.48, 5.262, 21.367], [7.036, 0.083, 19.189], [3.518, 4.214, 17.702], [0.827, 6.206, 16.933], [6.972, 1.272, 22.946], [8.731, 7.669, 23.378], [3.425, 6.831, 17.532], [8.672, 4.197, 19.752], [-0.054, 1.581, 17.804], [5.202, 8.179, 17.843], [8.223, 1.111, 15.427], [1.734, 1.335, 19.567], [6.768, 6.661, 17.325], [9.826, 7.103, 14.07], [5.488, 3.08, 15.763], [10.309, 0.482, 11.757], [6.684, 5.187, 15.385], [8.824, 3.177, 16.033], [8.909, 6.633, 18.87], [2.687, 5.406, 16.164], [6.793, 6.159, 13.289], [3.942, 5.822, 14.603], [2.164, 8.906, 13.617], [6.948, 4.088, 17.8], [1.663, 1.824, 14.622]]}, "run_times": ["melt and quench of 2 cells with the learned potential PET-MAD, 64 runs (161 atoms): 2,178 to 7,550 s each on 4 vCPUs (AMD EPYC, Intel Xeon).", "r²SCAN relaxation, 127 runs (161 atoms): 115 to 838 s each on 16 vCPUs (AMD EPYC, Intel Xeon).", "HSE06 single point, 4 runs (161 atoms): 594 to 730 s each on 16 vCPUs (AMD EPYC)."]}